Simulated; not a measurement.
{"formula": "Mg2NiGa", "space_group": "P6_3/mmc", "property": "plasma frequency and Fermi velocity", "method": {"name": "r²SCAN", "program": "The DFT code and BoltzTraP2 26.3.1", "known_error": "In our tests on 28 metals, its plasma frequencies missed the measured ones by 13% in the median and were mostly too high, most of all in the magnets Fe and FeSn, at 1.7 and 2.6 times the measured."}, "notes": ["BoltzTraP2 interpolated the bands from 768 irreducible k-points. The sums over the Fermi surface are at 300 K, without spin–orbit coupling. The plasma frequency is Drude's, unscreened. All electrons are taken to have one mean free path λ, which isn't calculated. Correlations that make electrons heavier are left out."], "structure": {"cell": {"a": 4.203, "c": 8.63}, "sites": [["Mg", "4f", "1/3", "2/3", 0.5859], ["Ni", "2c", "1/3", "2/3", 0.25], ["Ga", "2b", 0, 0, 0.25]], "relaxed_in": "r²SCAN", "starting_structure": "a calculated one from the Alexandria database"}, "values": {"plasma_frequency_eV": 5.26, "rms_fermi_velocity_1e5_m_per_s": 7.54, "resistivity_times_mean_free_path_1e-16_ohm_m2": 14.5, "lowest_plasma_frequency_eV": 2.48, "highest_plasma_frequency_eV": 6.19, "resistivity_times_mean_free_path_along_best_axis_1e-16_ohm_m2": 10.9, "resistivity_times_mean_free_path_along_worst_axis_1e-16_ohm_m2": 42.2}, "ground_state": {"method": "r²SCAN", "program": "dft", "energy_above_hull_meV_per_atom": 30, "magnetic_order": "none"}, "notes_on_the_results": {"notes": ["The plasma frequency is 6.19 eV in the ab plane and 2.48 along c, with a root mean square of 5.26. On their own k-mesh, these sums have 0.31 states per eV and atom at the Fermi level.", "The resistivity times λ is 10.9 × 10⁻¹⁶ Ω m² in the ab plane and 42.2 along c, with a harmonic mean of 14.5."]}, "run_times": {"this_property": ["r²SCAN single point with band energies, 2 runs (8 atoms, 500 k-points): 12 s (bands at 64 k-points) and 17 s (bands at 150 k-points) on 4 vCPUs (AMD EPYC).", "r²SCAN single point with band energies, 5 runs (8 atoms, 500 k-points): from 9 s (bands at 320 k-points) to 13 s (bands at 768 k-points) on 16 vCPUs (AMD EPYC), summing to 58 s.", "BoltzTraP2, band interpolation and Boltzmann transport, 4 runs (8 atoms, 6 bands): from 10 s (312 irreducible k-points) to 15 s (150 irreducible k-points) on 4 vCPUs (Intel Xeon), summing to 51 s.", "Together these used 21 vCPU-minutes."]}}